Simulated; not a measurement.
{"formula": "RhPSe", "space_group": "Pmn2_1", "property": "band gap under pressure", "method": {"name": "r²SCAN, from cells of slightly less and more volume with the shape and atoms relaxed, at 0 K", "program": "dft", "known_error": "In our tests of r²SCAN on nine mostly stiff crystals without moments, the gap's dE/d ln V was on average 1.0 eV from the measured one and its dE/dP 7 meV per GPa, though a soft crystal's error per GPa can be many times that."}, "caution": "Some of these results are doubtful; see the notes after them.", "values": {"gap_slope_with_pressure_meV_per_GPa": 12.4, "gap_slope_with_log_volume_eV": -1.91, "least_direct_gap_slope_with_log_volume_eV": 0.04, "hydrostatic_bulk_modulus_GPa": 154}, "structure": {"cell": {"a": 3.648, "b": 4.793, "c": 5.825}, "sites": [["Rh", "2a", 0, 0.225, 0], ["P", "2a", 0, 0.0468, 0.3744], ["Se", "2a", 0, 0.4387, 0.6117]], "relaxed_in": "r²SCAN", "starting_structure": "a calculated one from the Alexandria database"}, "ground_state": {"method": "r²SCAN", "program": "dft", "energy_above_hull_meV_per_atom": 45, "band_gap_eV": 0.11, "magnetic_order": "none"}, "notes_on_the_results": {"notes": ["With 1% less and more volume (steps of 0.01 in ln V), and the shape and atoms relaxed, the pressure changes by +1.58 and −1.50 GPa, which is a bulk modulus of 154 GPa. Each 1% of volume changes a by 0.35%, b by 0.36% and c by 0.30%.", "The r²SCAN gap changes by +19 meV when squeezed and by −19 meV when stretched, so dE/d ln V is −1.91 eV and dE/dP is 12.4 meV per GPa.", "The least direct gap changes by −1 meV when squeezed and by 0 meV when stretched, so its dE/d ln V is 0.04 eV and its dE/dP is −0.3 meV per GPa.", "A slope of under 1 eV in the volume is within the method's error, so even its sign is unsure.", "The remaining notes are on the crystal's structure and ground state.", "The crystal lies 45 meV per atom above another structure of this formula, one from Alexandria in space group Pca2_1.", "Another structure of this formula, one from the Materials Project in space group P2_13, lies 25 meV per atom below the crystal.", "In r²SCAN, a gap as narrow as this crystal's is often half the real one, or less."]}, "run_times": {"this_property": ["r²SCAN relaxation in a fixed cell, 6 runs (6 atoms, 360 k-points): from 20 s (1 step) to 60 s (5 steps) on 4 vCPUs (Intel Xeon), summing to 4.2 min.", "r²SCAN single point with band energies, 3 runs (6 atoms, 224 k-points): from 24 s (bands at 215 k-points) to 29 s (bands at 225 k-points) on 4 vCPUs (Intel Xeon), summing to 82 s.", "Together these used 22 vCPU-minutes."]}}